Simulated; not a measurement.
{"formula": "Ti2PtAu", "space_group": "P4/mmm", "property": "magnetic ordering temperature, exchange couplings and magnons", "method": {"name": "r²SCAN linear response, with a classical Monte Carlo", "program": "The DFT code and UppASD 6.0.2"}, "notes": ["The spins are turned slightly, with all the electrons free to relax, and the energy is mapped on E = −Σ J e·e over pairs of unit vectors, so a positive J favours parallel spins.", "The model leaves out anisotropy, which can hold a collinear order against a small gain.", "The Curie–Weiss temperature is much rougher than an ordering temperature, and can have the wrong sign where couplings compete.", "A coupling's neighbours are the number of such pairs that an atom of its first site has, on average.", "The values leave out spin–orbit coupling.", "The remaining notes are on the crystal's structure and ground state.", "r²SCAN can give a metal moments that are too large, or that the real one lacks, and can choose the wrong order."], "caution": "Some of these results are doubtful; see the notes after them.", "structure": {"cell": {"a": 2.855, "c": 7.901}, "sites": [["Ti", "2g", 0, 0, 0.2406], ["Pt", "1c", 0.5, 0.5, 0], ["Au", "1d", 0.5, 0.5, 0.5]], "relaxed_in": "r²SCAN", "starting_structure": "a calculated one from the Alexandria database"}, "values": {"neel_temperature_K": null, "mean_field_temperature_K": null, "curie_weiss_temperature_K": 290, "model_keeps_the_order": false, "magnon_bandwidth_meV": null, "mean_spins_with_what_they_induce_μB": {"Ti": 0.9}, "chief_couplings": [{"pair": "Ti–Ti", "distance_Å": 2.85, "neighbours": 4, "spins": "parallel", "J_meV": 28.7}, {"pair": "Ti–Ti", "distance_Å": 3.8, "neighbours": 1, "spins": "opposed", "J_meV": -2.0}, {"pair": "Ti–Ti", "distance_Å": 4.04, "neighbours": 4, "spins": "parallel", "J_meV": -4.7}, {"pair": "Ti–Ti", "distance_Å": 4.1, "neighbours": 1, "spins": "opposed", "J_meV": 1.6}, {"pair": "Ti–Ti", "distance_Å": 4.75, "neighbours": 4, "spins": "opposed", "J_meV": -1.4}, {"pair": "Ti–Ti", "distance_Å": 5.0, "neighbours": 4, "spins": "opposed", "J_meV": -2.8}, {"pair": "Ti–Ti", "distance_Å": 5.71, "neighbours": 4, "spins": "parallel", "J_meV": -4.6}, {"pair": "Ti–Ti", "distance_Å": 6.38, "neighbours": 8, "spins": "parallel", "J_meV": 1.3}, {"pair": "Ti–Ti", "distance_Å": 8.56, "neighbours": 4, "spins": "parallel", "J_meV": -1.9}]}, "ground_state": {"method": "r²SCAN", "program": "dft", "energy_above_hull_meV_per_atom": 42, "magnetic_order": "antiferromagnetic"}, "notes_on_the_results": {"notes": ["In this calculation it is a metal.", "All of one atom's couplings add up to: Ti +90.9 meV. In such a sum each counts as positive where it favours this order. The model fades them out between 12 and 24 Å, and each sum is of the faded ones, though the chief couplings are given whole. In the model, parallel spins lie 8.0 meV per spin above this order, with the structure held.", "Cooled in UppASD, the model ends in another collinear order, 0.45 meV per spin below this order. That gain is 1.0% of the cooled state's energy. In that state the Ti–Ti pairs at 5.00 Å that are opposed in this order have a mean cosine of +1.00, and the Ti–Ti pairs at 5.75 Å that are opposed in this order have a mean cosine of +1.00.", "In a classical Monte Carlo (UppASD) the cooled state orders at 170 K, against 355 K in mean field. Since that state isn't the collinear order that was calculated, neither of its temperatures is given as a value. Couplings from small turns may not hold so far from the calculated order, so they suggest only that turning some spins would lower it. Moments this small change their size as they turn, which the model leaves out, so the temperatures may be wrong by a factor of two or more.", "The response is on a k-mesh of 2,023 points, with a smearing of 0.1 eV.", "A metal's distant couplings converge slowly. In our test on 142 metals of up to 16 atoms, by the force theorem, a k-mesh 1.5 times as fine, with the couplings faded out by 36 Å, changed the mean-field temperature by a median 1%. It changed those stiffnesses and magnon speeds that we would give as values by a median 3%, and one in ten by over 14%, and it reversed the order's stability against small turns in 9 of the metals."]}, "run_times": {"this_property": ["r²SCAN single point (4 atoms, 256 k-points, spin-polarised, light settings): 7 s on 4 vCPUs (AMD EPYC).", "r²SCAN single point with exchange couplings (4 atoms, 2,023 k-points, spin-polarised): 4.9 min on 8 vCPUs (Intel Xeon).", "UppASD, classical Heisenberg Monte Carlo temperature scan with the model's ground state (2 spins and 1,808 couplings per cell, supercells of some thousands of spins): 14 min on 4 vCPUs (Intel Xeon).", "Together these used 96 vCPU-minutes."]}}